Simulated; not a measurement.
{"formula": "Y4Mg3Rh", "space_group": "P4/mmm", "property": "magnetic ground state among collinear orders", "method": {"name": "r²SCAN", "program": "dft", "known_error": "On metals with no moment on V to Ni or in an f shell in our tests, it told rightly whether a magnet has a net moment or is an antiferromagnet in 4 of 7, gave moments to 7 of 18 that have no magnetic order, and made weak magnets' moments several times too large. Its competing phases and elements may have used any of our builds. Put on one zero, their energies agreed within 0.13 meV per atom in nine of ten, but about one magnetic run in fifty ended in another state."}, "notes": ["The moments are spins alone, and a site's is that within a sphere whose radius is about 0.4 of its atom's shortest bond.", "A label such as Y1 counts that element's sites, in the structure's order."], "caution": "Some of these results are doubtful; see the notes after them.", "values": {"magnetic_order": "antiferromagnetic", "kind_of_order_is_decided_in_this_method": false, "net_moment_μB_per_formula_unit": 0.0, "site_moments_μB": {"Y1": [0.18, -0.18]}, "list_of_orders": [{"order": "parallel spins (0.1 μB on Y)", "energy_meV_per_magnetic_atom": 0}, {"order": "the ground state's order (spins opposed in all of the Y1–Y1 pairs at 4.12 Å)", "energy_meV_per_magnetic_atom": 0.9}, {"order": "no moments", "energy_meV_per_magnetic_atom": 4.8}]}, "structure": {"cell": {"a": 3.617, "c": 15.599}, "sites": [["Y", "2g", 0, 0, 0.131], ["Y", "2g", 0, 0, 0.3981], ["Mg", "1c", 0.5, 0.5, 0], ["Mg", "2h", 0.5, 0.5, 0.2612], ["Rh", "1d", 0.5, 0.5, 0.5]], "relaxed_in": "r²SCAN", "starting_structure": "a calculated one from the Alexandria database"}, "ground_state": {"method": "r²SCAN", "program": "dft", "energy_above_hull_meV_per_atom": 34}, "notes_on_the_results": {"notes": ["By their coarse meshes of k-points, the list's energies can be several meV off.", "The magnetic order is undecided, since the lowest states are too close to rank with confidence. One of them has a net moment of 0.5 μB per formula unit, and the values are for another. Spins are parallel out to 3.62 Å, and opposed in all of the Y1–Y1 pairs at 4.09 Å and in none at 5.12 Å. The spins form (001) layers 4.1 to 11.5 Å apart, two up and two down. DFT often gives a metal weak moments that the real one lacks, so this one's may not be real.", "This is the lowest state found from 11 collinear starts. The list's distances and energies, per magnetic atom, are from rougher runs with fewer k-points, on the structure relaxed from parallel spins. With the two compared states relaxed and with the full k-points, this state lies 2.5 meV per magnetic atom below parallel spins. The atoms that count as magnetic here are half of the Y."]}}